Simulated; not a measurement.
{"film": "Mo", "face": "Mo(321)", "precursor": "MoO2(acac)2", "co_reactants": ["CH3OH"], "abbreviations": {"Hacac": "acetylacetone (enol), C5H8O2", "acac": "acetylacetonate, C5H7O2"}, "about": "A calculated cycle of thermal atomic layer deposition (ALD), in growth on one face of the film itself, so it says nothing of nucleation on another material. Its values are calculated, and use a measurement only where they say so. The precursor and the process may never have been tried, and volatility wasn't calculated. * marks an adsorbed species, (g) a gas and (s) a solid. Formulas show which atoms are joined, and no multiple bonds.", "caveat": "In rev-vdW-DF2's tests of this slab with Cl, CO and an adatom, a finer k-mesh than the energies' moved an energy of adsorption by up to 0.02 eV (0.9%), a wider cell (where the site was the same) by 0.010 eV (0.5%), and more held layers by 0.007 eV (0.4%), where the percentages are of those energies' mean size.", "series": ["Thermal ALD on Mo(321) with CH3OH, in which the metal's precursor changes", "Thermal ALD on Mo(321) from MoO2(acac)2, in which the co-reactant changes", "Thermal ALD from MoO2(acac)2 and CH3OH, in which the film or its face changes"], "conditions": "MoO2(acac)2 at 10 Pa for 2 s, then CH3OH at 100 Pa for 10 s, each followed by 5 s in vacuum.", "method": {"slab": "The slab was cut from the crystal at rev-vdW-DF2's lattice (a = 3.149 Å), and is 8.2 Å thick, with its lowest 45% of atoms held. It has narrow (110) terraces, between close-packed steps.", "dft": "Plane-wave PAW DFT in our DFT code. Each adsorbed fragment and each step was calculated alone on a slab about 11 to 14 Å wide. Learned potentials proposed poses and paths, and rev-vdW-DF2 gave the structures and the adsorbates' harmonic vibrations. r²SCAN+rVV10, optB88-vdW and RPBE are single points on those. optB88-vdW is close kin to rev-vdW-DF2, so their agreement shows little. RPBE has no dispersion, and can leave a molecule unbound on those structures, which acts as a false barrier to its landing, so its kinetics means little for bulky precursors.", "network": "The steps were listed by rule: the loss of each ligand, the scissions of small fragments, chosen transfers of H and of ligands, and the ways to volatile products. A step outside that list may be faster. A metal complex or silane that any of our cycles doses is taken only in the pose in which it lands, even where a step makes it on the face. Some have a form that is lower by 0.2 to about 2 eV, so such a step can be far too slow. A larger ligand breaks down only by the one or two routes that a rough search with the learned potential PET-MAD found easiest, and takes H in one order. That choice matters: for one Ru precursor, adding other cycles' carbon fragments cut the growth 7 to 600 times, and the precursor's own deposition thousands of times.", "rates": "Harmonic transition-state theory, on the adsorbates' own modes less a saddle's lowest, with those under 50 cm⁻¹ raised to that, and ideal gases with their full entropy. There's no tunnelling, and equivalent paths count once. Diffusion and a molecule's landing in its adsorbed state are assumed to have no barrier. An atom joins or leaves a solid, with no barrier, as a bare adatom. On a flat face a lone one usually lies well above the solid, so the last ligand may leave more easily at a real step or island. A metal atom can also do so with one of the face's O, as at a kink, and in a further run with one halogen. Either can give etching, which may or may not be real. Where DFT's layers of a compound film's own elements, or of Al or Zn, gather into islands, atoms also pass straight between those and the solids, which can speed etching as well as growth, though a step's values are a lone adatom's. Other atoms first have to leave theirs.", "simulation": "Our own mean-field rate equations, with 15 sites a nm² and nothing fitted to measurements, ran from the clean face for up to 100 cycles. Residues can go on building up for thousands, so even a growth that isn't marked as still changing may later fall, or stop. By-products never return, one with a metal, Si or B but no C or H leaves no faster than its vapour pressure in that functional allows (where it isn't also a reactant, and the calculated solids and 100 Pa of O2 can make it up; RPBE's is often many powers of ten above the others', and can give false etching), and the face keeps its structure. In a cycle, residues stay on top and block the face, and a solid that their chemical potentials favour is only noted. The precursor was also run by itself, on the steps that all its cycles on this face share, and once more with its metal's carbides, nitrides, oxides and phosphides free to grow and one atomic layer of the film within reach. Any carbon of its own can also become graphite, with no barrier, in a third such run, and in no other. In those three its own O, and its N except on a nitride, are crowded as its other fragments are. No other solid has a surface of its own, so the model can miss the growth of an oxide that ends a real window. The cycles ended sooner only where they repeated exactly, or were very slow to integrate. Any others are marked as still changing if their deposit varied by over 5% plus 0.005 atoms a nm² in the last 30, unless they swing. A swing's mean can depend on the time steps. Bare foreign adatoms that are under 1e-20 a site name no solid, unless the face also holds islands of them, or bare carbon chains.", "crowding": "A fragment's binding weakens as in DFT's layers of it, or of one with the same two or more atoms other than H, and steeply beyond the densest, which a small cell can make too sharp for a large ligand. Any other, and NH3, is raised by the layer's spreading pressure times its van der Waals footprint, and if it's volatile by at most its binding. Any attraction in DFT's layers is left out, unless single atoms gather into islands. A gas with a calculated vapour pressure counts as volatile above 1e-4 Pa, a sharp switch that can itself start or stop the growth. Only this cycle's own layers lend their curves, so another cycle on this face may crowd the same fragment differently. A molecule that may lie on top of the layer takes almost no room, so one that evaporates slowly can pile up past a layer. A metal complex's saddle is raised as its reactants are, and any other by the mean of its two sides. There are no hydrogen bonds between unlike species, so NH3 and H2O are hindered too much. In 5678 of our rev-vdW-DF2 calculations of a fragment or a saddle in a layer of another, made after this rule was chosen, the mean rise was 0.52 eV, and 0.80 eV by this rule, whose mean error was 0.50 eV (77% of the rises' mean size). 40% of those layers were of O, CO, Cl or F, and 75% on pure metals. A full layer can jam, since a step's products need their whole size in it, which can give a false lack of growth. Growth can be very sensitive to those sizes: making one residue 7% smaller cut one cycle's a hundredfold, and giving fragments that differ only in H their own sizes, in place of one, moved some onsets by over 200 K, in several functionals alike. The model also assumes that H crowds only H, that bare metal atoms crowd only each other, that a co-reactant's own O, N, halogen, Si, B, Al or Zn species crowd only each other (but for O beside a halide or oxide precursor), and that all the rest crowd each other. In DFT's layers those groups do crowd each other. The assumption stands in for a real layer's defects and for reactions on top of it, so the groups' amounts can add up to more than a real face holds. One further run has a single group. Where a layer was calculated in two cells, and its lone fragment binds more strongly in the wider one than in the narrower, that gain is left out, as is any smaller repulsion."}, "checks_against_measurements": ["This model missed our pass mark against published processes (70% of each outcome right, and temperatures within 50 K, better than guessing their median and 75% in order). So did an earlier version, whose cases guided its changes. It ran at its own doses, on flat faces, and is fitted to no case, but wasn't built blind to any. Growth counted, self-limited or not, at any temperature that the paper tried, unless one foreign solid stayed favoured. The figures are rev-vdW-DF2's. Its new cases are too few for a pass. Of 6 processes that grew the metal, it grew it in 3, but all of those are just old cases with one more dose. In 6 that grew an oxide or a nitride, it grew no metal, but nothing else either. For 7 precursors, its temperatures of decomposition were a mean 219 K from the published ones (42% of the absolute temperature; +162 K with its sign), or 120 K (23%; +40 K) if their carbon can become graphite, against 85 K for guessing their median. Many of the published ones are only upper bounds, and one is disputed. On the old cases, which are no test of the changes, it grew the metal in 19 of the 24 that did (RPBE in 4, and rev-vdW-DF2 in 2 if every adsorbate crowds every other), and wrongly in 3 of the 11 that didn't. It was off by 78 K (16%; +58 K) in 18 lowest reported temperatures of growth, against 47 K for guessing, and by 267 K (50%; +255 K) in 8 of decomposition, or 126 K (24%; +37 K) with graphite, against 86 K. Temperatures outside 50 to 650 °C count as those ends, and without graphite 9 of the 15 precursors didn't decompose below 650 °C. Most of the processes that grew the metal burn the ligands of Ru, Rh or Ir, and none confirms the model's growth from a chloride, or of a silicide or an aluminide.", "Against the tabulated enthalpies of 26 whole reactions of 12 precursors (halides, carbonyls and RuO₄), for each molecule of precursor, the mean absolute error was 1.57 eV (47% of the mean size) in rev-vdW-DF2, 1.59 (47%) in r²SCAN+rVV10, 1.94 (57%) in optB88-vdW and 1.76 (52%) in RPBE. Every one was too far uphill in every method, so the methods' spread doesn't show this error. VASP repeated three of them in all but RPBE, and was a further 0.05 to 0.36 eV uphill (2% to 13% of the error). In rev-vdW-DF2, 93 differences between them of over 0.3 eV (5.1 on average) were 15% off, and 95% had the right sign. So rev-vdW-DF2 missed our pass mark (0.5 eV and 15%). For 3 that burn two precursors' ligands, the mean absolute error was 5.53 eV (8.9% of the mean size) in rev-vdW-DF2, 4.46 (7.1%) in r²SCAN+rVV10, 5.67 (9.1%) in optB88-vdW and 4.88 (7.8%) in RPBE. So rev-vdW-DF2 missed our pass mark (the same).", "Against 15 barriers of small molecules on Ru, Rh, Ir and NiAl, derived from measurements (three are those of functionals that match molecular beams, one of them RPBE), the mean absolute error was 0.41 eV (46% of the mean size) in rev-vdW-DF2, 0.50 (55%) in r²SCAN+rVV10, 0.35 (39%) in optB88-vdW and 0.16 (18%) in RPBE. On average rev-vdW-DF2 put the 7 from the gas 0.56 eV (77%) too low, the 5 splittings on the surface 0.29 eV (31%) too low and the 3 recombinations 0.28 eV (22%) too high. In rev-vdW-DF2, 29 differences between them of over 0.2 eV (0.87 on average) were 58% off, and 86% had the right sign. So rev-vdW-DF2 missed our pass mark (0.2 eV and 25%, with differences under 50% off and 85% right in sign). RPBE met it. Trends between faces are barely tested. No measured case had a halogen, a precursor or a large ligand, or was on Mo or a silicide.", "Against 9 binding energies of H, O and small molecules on Ru, Rh and Ir, derived from measurements, the mean absolute error was 0.33 eV (29% of the mean size) in rev-vdW-DF2, 0.49 (43%) in r²SCAN+rVV10, 0.33 (29%) in optB88-vdW and 0.29 (25%) in RPBE. In rev-vdW-DF2, all of them were too strong. RPBE's error is mostly that of NH₃ and two alkanes, which it binds too weakly or not at all. In rev-vdW-DF2, 7 differences between them of over 0.2 eV (0.61 on average) were 25% off, and 100% had the right sign. So rev-vdW-DF2 missed our pass mark (0.2 eV and 25%, with differences under 50% off and 85% right in sign). Trends between faces are barely tested. No measured case had a halogen, a precursor or a large ligand, or was on Mo or a compound."], "this_network": {"fragments": 92, "steps": {"with a saddle": 172, "with no saddle on their lowest proposed path": 6, "with an estimated top": 5}, "layers": 11}, "how_steps_are_given": "Each functional's list is the reaction energy and the barrier (electronic, in eV), and log10 of the rate constant per second at 200, 300 and 400 °C. All are for the bare face, and count from reactants that lie apart, so crowding changes them. A rate is the constant times each reactant's coverage, and a landing's is for one site at its dose's pressure. The bonds and the prefactor are rev-vdW-DF2's, and the prefactor goes with the electronic barrier at 300 °C. The lists of fastest steps rank only scissions, chosen transfers and desorption, and not additions or most other reverse steps, which may be faster.", "cycle": {"simulation": "rev-vdW-DF2's at 400 °C", "outcome": "no growth of Mo, with solid C favoured", "route": "A closed route for one unit of film, which doesn't run at any useful rate. It's pieced together from the commonest steps in any of that simulation's cycles, with a preference for taking up a co-reactant and for ordinary by-products.", "net": {"reaction": "MoO2(acac)2(g) + 17 CH3OH(g) → Mo(s) + 9 CH3CCH(g) + 23 H2O(g)", "electronic energy, and free energy at 200, 300 and 400 °C with each gas at 1 bar, in eV": {"rev-vdW-DF2": [13.28, 1.92, -0.16, -2.23], "r²SCAN+rVV10": [14.26, 2.91, 0.82, -1.25], "optB88-vdW": [13.74, 2.38, 0.3, -1.78], "RPBE": [10.55, -0.8, -2.88, -4.96]}, "agreement": "The functionals disagree on the sign at 300 °C, where they differ by up to 3.70 eV, or 356% of its mean size.", "by_other_methods": {"about": "Enthalpy at 298 K, partly from measurement. The gases and the solid's free atoms are in each method, in Gaussians, with rev-vdW-DF2's vibrations. The atoms condense by their elements' measured enthalpies of sublimation (CRC Handbook, 2000), and a compound forms from its elements in rev-vdW-DF2. It has no spin–orbit coupling, whose lowering of a heavy atom would put deposition further downhill. No rate or simulation uses it. Against the tabulated enthalpies of 12 reductions of gaseous halides and oxides by H₂, the mean absolute error was 0.46 eV (20% of the mean size) in ωB97M-V, 0.55 (23%) in ωB97M(2) and 0.35 (15%) in CCSD(T). So ωB97M-V missed our pass mark (0.5 eV and 15%). On the 26 reactions by which the slabs' methods were checked, the mean absolute error was 0.72 eV (21% of the mean size) in ωB97M-V, 0.85 (25%) in ωB97M(2) and 0.32 (9.4%) in CCSD(T). On the 3 that burn ligands, the mean absolute error was 1.68 eV (2.7% of the mean size) in ωB97M-V, 1.68 (2.7%) in ωB97M(2) and 0.32 (2.1%) in CCSD(T) (on the 1 that gave a value). No scored case had Rh or Ir.", "enthalpy_at_25_°C_eV": {"CCSD(T)": 7.83, "ωB97M-V": 8.47, "ωB97M(2)": 9.13}}}, "doses": [{"dose": "MoO2(acac)2", "sum": "MoO2(acac)2(g) + 7 CHCC* + 15 H* → Mo(s) + 9 CH3CCH(g) + 2 C2* + 6 O*", "steps": [{"step": "MoO2(acac)2(g) → MoO2(acac)2*", "rev-vdW-DF2": [-7.17, 0.0, 3.7, 3.6, 3.6], "r²SCAN+rVV10": [-8.0, 0.0, 3.7, 3.6, 3.6], "optB88-vdW": [-6.97, 0.0, 3.7, 3.6, 3.6], "RPBE": [-3.54, 0.0, 3.7, 3.6, 3.6]}, {"step": "MoO2(acac)2* → MoO2(acac)* + acac*", "note": "Its lowest proposed path had no saddle. Any further barrier is the height of a pose on that path over the lowest one.", "rev-vdW-DF2": [-1.91, 7.7, 8.7, 9.4], "r²SCAN+rVV10": [-2.15, 0.55, 6.6, 7.8, 8.7], "optB88-vdW": [-1.71, 0.23, 10.0, 10.6, 11.1], "RPBE": [-1.48, 0.0, 13.0, 13.1, 13.1], "log10_prefactor": 12.6}, {"step": "MoO2(acac)* → MoO(acac)* + O*", "rev-vdW-DF2": [-0.87, 0.28, 9.9, 10.5, 10.8], "r²SCAN+rVV10": [-0.92, 0.32, 9.6, 10.2, 10.6], "optB88-vdW": [-0.94, 0.25, 10.2, 10.7, 11.0], "RPBE": [-0.99, 0.11, 11.8, 12.0, 12.1], "bonds_at_the_saddle": "Mo–O 2.62 Å", "log10_prefactor": 13.0}, {"step": "MoO(acac)* → MoO* + acac*", "rev-vdW-DF2": [0.17, 0.67, 6.0, 7.3, 8.2], "r²SCAN+rVV10": [0.23, 0.77, 4.9, 6.4, 7.4], "optB88-vdW": [0.18, 0.54, 7.3, 8.4, 9.2], "RPBE": [-0.06, 0.21, 10.9, 11.4, 11.7], "bonds_at_the_saddle": "Mo–C 3.02 Å", "log10_prefactor": 13.2}, {"step": "acac* → CH3C(O)CHC(CH2)O* + H*", "times": "2", "rev-vdW-DF2": [-0.64, 0.38, 10.0, 10.5, 10.9], "r²SCAN+rVV10": [-0.77, 0.36, 10.1, 10.6, 11.0], "optB88-vdW": [-0.58, 0.42, 9.6, 10.2, 10.6], "RPBE": [-0.47, 0.53, 8.4, 9.2, 9.8], "bonds_at_the_saddle": "C–H 1.46 Å", "log10_prefactor": 13.8}, {"step": "CH3C(O)CHC(CH2)O* → CH3CCHC(CH2)O* + O*", "times": "2", "rev-vdW-DF2": [-1.26, 0.65, 6.5, 7.6, 8.4], "r²SCAN+rVV10": [-1.37, 0.68, 6.2, 7.4, 8.2], "optB88-vdW": [-1.2, 0.68, 6.2, 7.4, 8.2], "RPBE": [-1.2, 1.15, 1.2, 3.2, 4.7], "bonds_at_the_saddle": "C–O 1.80 Å", "log10_prefactor": 13.4}, {"step": "CH3CCHC(CH2)O* → CH3CCHC(CH)O* + H*", "times": "2", "rev-vdW-DF2": [-0.41, 0.74, 6.6, 7.7, 8.5], "r²SCAN+rVV10": [-0.44, 0.82, 5.7, 7.0, 7.9], "optB88-vdW": [-0.31, 0.88, 5.1, 6.5, 7.5], "RPBE": [-0.09, 1.11, 2.6, 4.4, 5.7], "bonds_at_the_saddle": "C–H 1.58 Å", "log10_prefactor": 14.2}, {"step": "CH3CCHC(CH)O* → CH3CCHC(C)O* + H*", "times": "2", "rev-vdW-DF2": [-0.62, 0.33, 10.6, 11.1, 11.4], "r²SCAN+rVV10": [-0.72, 0.36, 10.4, 10.9, 11.3], "optB88-vdW": [-0.68, 0.37, 10.3, 10.8, 11.2], "RPBE": [-0.81, 0.36, 10.4, 10.9, 11.2], "bonds_at_the_saddle": "C–H 1.48 Å", "log10_prefactor": 14.0}, {"step": "CH3CCHC(C)O* → CH3CCHCC* + O*", "times": "2", "rev-vdW-DF2": [-1.52, 0.58, 7.3, 8.3, 9.1], "r²SCAN+rVV10": [-1.62, 0.66, 6.5, 7.6, 8.5], "optB88-vdW": [-1.54, 0.59, 7.3, 8.3, 9.0], "RPBE": [-1.59, 0.57, 7.4, 8.4, 9.2], "bonds_at_the_saddle": "C–O 1.90 Å", "log10_prefactor": 13.5}, {"step": "CH3CCHCC* → CH3CCH* + C2*", "times": "2", "rev-vdW-DF2": [-0.62, 0.7, 6.1, 7.3, 8.1], "r²SCAN+rVV10": [-0.77, 0.69, 6.3, 7.4, 8.2], "optB88-vdW": [-0.62, 0.84, 4.6, 6.1, 7.1], "RPBE": [-0.66, 0.93, 3.7, 5.3, 6.4], "bonds_at_the_saddle": "C–C 1.88 Å", "log10_prefactor": 13.5}, {"step": "CHCC* + H* → CHCCH*", "times": "7", "rev-vdW-DF2": [0.49, 1.13, 1.3, 3.4, 4.9], "r²SCAN+rVV10": [0.57, 1.26, 0.0, 2.3, 3.9], "optB88-vdW": [0.53, 1.2, 0.6, 2.8, 4.4], "RPBE": [0.54, 1.2, 0.7, 2.9, 4.4], "bonds_at_the_saddle": "C–H 1.54 Å", "log10_prefactor": 13.4}, {"step": "CHCCH* + H* → CH2CCH*", "times": "7", "rev-vdW-DF2": [0.4, 0.98, 2.8, 4.6, 5.9], "r²SCAN+rVV10": [0.52, 1.09, 1.6, 3.6, 5.1], "optB88-vdW": [0.39, 1.02, 2.4, 4.3, 5.6], "RPBE": [0.42, 1.0, 2.6, 4.4, 5.8], "bonds_at_the_saddle": "C–H 1.53 Å", "log10_prefactor": 13.2}, {"step": "CH2CCH* + H* → CH3CCH*", "times": "7", "rev-vdW-DF2": [0.21, 0.71, 5.0, 6.4, 7.4], "r²SCAN+rVV10": [0.25, 0.75, 4.7, 6.1, 7.1], "optB88-vdW": [0.15, 0.72, 4.9, 6.3, 7.3], "RPBE": [-0.03, 0.51, 7.2, 8.2, 8.9], "bonds_at_the_saddle": "C–H 1.56 Å", "log10_prefactor": 12.7}, {"step": "CH3CCH* → CH3CCH(g)", "times": "9", "rev-vdW-DF2": [3.73, 3.73, -21.8, -15.0, -10.2], "r²SCAN+rVV10": [4.06, 4.06, -25.4, -17.9, -12.7], "optB88-vdW": [3.59, 3.59, -20.3, -13.8, -9.2], "RPBE": [2.83, 2.83, -12.2, -7.1, -3.5], "log10_prefactor": 17.8}, {"step": "MoO* → Mo(s) + O*, as at a kink, with no saddle by assumption", "reaction_energy_eV": {"rev-vdW-DF2": -0.34, "r²SCAN+rVV10": -0.37, "optB88-vdW": -0.3, "RPBE": -0.28}}]}, {"dose": "CH3OH", "sum": "17 CH3OH(g) + 2 C2* + 6 O* → 7 CHCC* + 23 H2O(g) + 15 H*", "steps": [{"step": "CH3OH(g) → CH3OH*", "times": "17", "rev-vdW-DF2": [-1.04, 0.0, 5.2, 5.1, 5.1], "r²SCAN+rVV10": [-1.2, 0.0, 5.2, 5.1, 5.1], "optB88-vdW": [-1.05, 0.0, 5.2, 5.1, 5.1], "RPBE": [0.0, 5.2, 5.1, 5.1]}, {"step": "CH3OH* + O* → CH3O* + OH*", "times": "17", "note": "Its lowest proposed path had no saddle. Any further barrier is the height of a pose on that path over the lowest one.", "rev-vdW-DF2": [-0.95, 0.0, 13.0, 13.1, 13.1], "r²SCAN+rVV10": [-1.02, 0.0, 13.0, 13.1, 13.1], "optB88-vdW": [-1.0, 0.0, 13.0, 13.1, 13.1], "RPBE": [-1.03, 0.1, 11.7, 11.9, 12.0], "log10_prefactor": 13.1}, {"step": "CH3O* → HCHO* + H*", "times": "17", "rev-vdW-DF2": [-0.13, 0.72, 6.2, 7.3, 8.0], "r²SCAN+rVV10": [-0.24, 0.7, 6.4, 7.4, 8.2], "optB88-vdW": [-0.03, 0.8, 5.3, 6.6, 7.4], "RPBE": [0.1, 0.79, 5.4, 6.6, 7.5], "bonds_at_the_saddle": "C–H 1.57 Å", "log10_prefactor": 13.6}, {"step": "HCHO* → CH2* + O*", "times": "17", "rev-vdW-DF2": [-1.31, 0.22, 11.1, 11.5, 11.7], "r²SCAN+rVV10": [-1.45, 0.25, 10.8, 11.2, 11.5], "optB88-vdW": [-1.3, 0.24, 10.9, 11.3, 11.6], "RPBE": [-1.28, 0.44, 8.8, 9.6, 10.1], "bonds_at_the_saddle": "C–O 1.71 Å", "log10_prefactor": 13.4}, {"step": "CH2* → CH* + H*", "times": "17", "rev-vdW-DF2": [-0.69, 0.33, 10.3, 10.7, 11.1], "r²SCAN+rVV10": [-0.7, 0.4, 9.5, 10.1, 10.5], "optB88-vdW": [-0.67, 0.41, 9.4, 10.0, 10.4], "RPBE": [-0.59, 0.48, 8.7, 9.4, 9.9], "bonds_at_the_saddle": "C–H 1.46 Å", "log10_prefactor": 13.6}, {"step": "CH* → C* + H*", "times": "10", "rev-vdW-DF2": [-0.18, 0.76, 6.0, 7.2, 8.1], "r²SCAN+rVV10": [-0.26, 0.78, 5.8, 7.1, 8.0], "optB88-vdW": [-0.19, 0.8, 5.6, 6.9, 7.9], "RPBE": [-0.2, 0.76, 6.0, 7.2, 8.1], "bonds_at_the_saddle": "C–H 1.55 Å", "log10_prefactor": 13.9}, {"step": "2 C* → C2*", "times": "5", "rev-vdW-DF2": [-0.3, 1.32, -0.6, 1.9, 3.6], "r²SCAN+rVV10": [-0.34, 1.4, -1.5, 1.1, 3.0], "optB88-vdW": [-0.32, 1.34, -0.8, 1.7, 3.5], "RPBE": [-0.36, 1.28, -0.1, 2.2, 3.9], "bonds_at_the_saddle": "C–C 1.97 Å", "log10_prefactor": 13.5}, {"step": "C2* + CH* → CHCC*", "times": "7", "rev-vdW-DF2": [0.21, 0.97, 2.1, 3.9, 5.2], "r²SCAN+rVV10": [0.28, 1.08, 0.9, 2.9, 4.3], "optB88-vdW": [0.16, 1.06, 1.2, 3.1, 4.5], "RPBE": [0.09, 1.05, 1.3, 3.2, 4.6], "bonds_at_the_saddle": "C–C 1.89 Å", "log10_prefactor": 12.4}, {"step": "2 OH* → H2O* + O*", "times": "23", "note": "Its lowest proposed path had no saddle. Any further barrier is the height of a pose on that path over the lowest one.", "rev-vdW-DF2": [0.94, 0.94, 3.2, 4.7, 5.8], "r²SCAN+rVV10": [1.05, 1.05, 2.0, 3.7, 4.9], "optB88-vdW": [0.99, 0.99, 2.7, 4.3, 5.4], "RPBE": [1.0, 1.23, -0.4, 1.7, 3.2], "log10_prefactor": 13.0}, {"step": "H2O* → H2O(g)", "times": "23", "rev-vdW-DF2": [0.85, 0.85, 6.8, 8.2, 9.1], "r²SCAN+rVV10": [0.98, 0.98, 5.4, 7.1, 8.2], "optB88-vdW": [0.85, 0.85, 6.8, 8.2, 9.2], "RPBE": [0.47, 0.47, 10.8, 11.5, 12.0], "log10_prefactor": 15.7}, {"step": "H* + O* → OH*", "times": "29", "rev-vdW-DF2": [0.78, 1.6, -3.4, -0.5, 1.6], "r²SCAN+rVV10": [0.85, 1.74, -5.0, -1.8, 0.5], "optB88-vdW": [0.78, 1.66, -4.1, -1.1, 1.1], "RPBE": [0.66, 1.68, -4.3, -1.2, 1.0], "bonds_at_the_saddle": "O–H 1.29 Å", "log10_prefactor": 13.6}]}]}, "competing_reactions": {"fastest_steps_of_each_reactant_and_ligand": {"MoO2(acac)2*": [{"step": "MoO2(acac)2* → MoO(acac)2* + O*", "rev-vdW-DF2": [-1.41, 0.14, 10.9, 11.1, 11.3], "r²SCAN+rVV10": [-1.65, 0.14, 10.8, 11.1, 11.3], "optB88-vdW": [-1.26, 0.15, 10.8, 11.0, 11.2], "RPBE": [-0.81, 0.15, 10.7, 11.0, 11.2], "bonds_at_the_saddle": "Mo–O 3.33 Å", "log10_prefactor": 12.3}, {"step": "MoO2(acac)2* → MoO2(acac)* + acac*", "values": "as above"}, {"step": "MoO2(acac)2* → MoO2(CH3C(O)CHC(CH2)O)(acac)* + H*", "rev-vdW-DF2": [-1.48, 0.59, 7.7, 8.6, 9.3], "r²SCAN+rVV10": [-1.71, 0.5, 8.6, 9.4, 9.9], "optB88-vdW": [-1.28, 0.62, 7.3, 8.3, 9.1], "RPBE": [-0.7, 0.42, 9.5, 10.1, 10.6], "bonds_at_the_saddle": "C–H 1.40 Å", "log10_prefactor": 13.8}, {"step": "MoO2(acac)2* → MoO2(acac)2(g)", "rev-vdW-DF2": [7.17, 7.17, -55.4, -41.9, -32.5], "r²SCAN+rVV10": [8.0, 8.0, -64.3, -49.3, -38.8], "optB88-vdW": [6.97, 6.97, -53.3, -40.2, -31.0], "RPBE": [3.54, 3.54, -16.8, -10.0, -5.3], "log10_prefactor": 21.1}], "CH3OH*": [{"step": "CH3OH* + O* → CH3O* + OH*", "values": "as above"}, {"step": "CH3OH* → CH3O* + H*", "rev-vdW-DF2": [-1.73, 0.3, 11.7, 11.9, 12.1], "r²SCAN+rVV10": [-1.87, 0.37, 11.0, 11.3, 11.6], "optB88-vdW": [-1.78, 0.32, 11.5, 11.8, 12.0], "RPBE": [-1.7, 10.3, 10.8, 11.2], "bonds_at_the_saddle": "O–H 1.30 Å", "log10_prefactor": 14.6}, {"step": "acac* + CH3OH* → Hacac* + CH3O*", "rev-vdW-DF2": [-0.46, 8.7, 9.3, 9.8], "r²SCAN+rVV10": [-0.5, 0.46, 8.3, 9.0, 9.5], "optB88-vdW": [-0.55, 0.38, 9.2, 9.8, 10.2], "RPBE": [-0.68, 0.62, 6.7, 7.7, 8.4], "bonds_at_the_saddle": "O–H 1.20 Å, O–H 1.28 Å", "log10_prefactor": 13.1}, {"step": "CH3OH* → CH3OH(g)", "rev-vdW-DF2": [1.04, 1.04, 5.8, 7.6, 8.8], "r²SCAN+rVV10": [1.2, 1.2, 4.1, 6.2, 7.6], "optB88-vdW": [1.05, 1.05, 5.7, 7.5, 8.7], "RPBE": [12.0, 12.7, 13.1], "log10_prefactor": 16.7}], "acac*": [{"step": "acac* → CH3C(O)CHC(CH2)O* + H*", "values": "as above"}, {"step": "acac* + CH3OH* → Hacac* + CH3O*", "values": "as above"}, {"step": "acac* + O* → CH3C(O)CHC(CH2)O* + OH*", "rev-vdW-DF2": [0.14, 1.26, 0.3, 2.5, 4.1], "r²SCAN+rVV10": [0.08, 1.33, -0.5, 1.9, 3.6], "optB88-vdW": [0.2, 1.14, 1.6, 3.6, 5.0], "RPBE": [0.19, 1.04, 2.6, 4.4, 5.7], "bonds_at_the_saddle": "C–H 1.46 Å, H–O 1.19 Å", "log10_prefactor": 13.6}]}, "the_precursor_alone": {"about": "One dose and purge of the precursor on the clean face at 400 °C, in rev-vdW-DF2's simulation.", "gases_given_off_less_taken_up_per_nm2": {"H2(g)": 15, "CO(g)": 12, "MoO2(acac)2(g)": -2.1}, "left_on_each_nm2": {"C*": 5.3, "C2*": 1.9, "O*": 0.85}, "one_of_its_routes": "MoO2(acac)2(g) → Mo(s) + 6 CO(g) + 7 H2(g) + 4 C*", "steps": [{"step": "MoO2(acac)2(g) → MoO2(acac)2*", "values": "as above"}, {"step": "MoO2(acac)2* → MoO2(acac)* + acac*", "values": "as above"}, {"step": "MoO2(acac)* → MoO(acac)* + O*", "values": "as above"}, {"step": "MoO(acac)* → MoO* + acac*", "values": "as above"}, {"step": "acac* → CH3C(O)CHC(CH2)O* + H*", "times": "2", "values": "as above"}, {"step": "CH3C(O)CHC(CH2)O* → CH2C(O)CHC(CH2)O* + H*", "times": "2", "rev-vdW-DF2": [-0.37, 0.55, 7.9, 8.8, 9.3], "r²SCAN+rVV10": [0.56, 7.8, 8.6, 9.2], "optB88-vdW": [-0.36, 0.6, 7.4, 8.3, 9.0], "RPBE": [-0.2, 0.75, 5.7, 6.9, 7.8], "bonds_at_the_saddle": "C–H 1.46 Å", "log10_prefactor": 13.6}, {"step": "CH2C(O)CHC(CH2)O* → CH2C(O)CHC(CH)O* + H*", "times": "2", "rev-vdW-DF2": [-0.73, 0.47, 9.5, 10.0, 10.5], "r²SCAN+rVV10": [-0.85, 0.46, 9.6, 10.2, 10.6], "optB88-vdW": [-0.66, 0.58, 8.3, 9.1, 9.6], "RPBE": [-0.54, 0.72, 6.8, 7.8, 8.6], "bonds_at_the_saddle": "C–H 1.56 Å", "log10_prefactor": 14.2}, {"step": "CH2C(O)CHC(CH)O* → CH2C(O)CHC(C)O* + H*", "times": "2", "rev-vdW-DF2": [-0.62, 0.3, 10.9, 11.4, 11.7], "r²SCAN+rVV10": [-0.69, 0.31, 10.8, 11.2, 11.5], "optB88-vdW": [-0.65, 0.33, 10.5, 11.0, 11.4], "RPBE": [-0.66, 0.32, 10.7, 11.2, 11.5], "bonds_at_the_saddle": "C–H 1.50 Å", "log10_prefactor": 14.0}, {"step": "CH2C(O)CHC(C)O* → CH2C(O)CC(C)O* + H*", "times": "2", "rev-vdW-DF2": [-0.05, 1.07, 3.6, 5.3, 6.5], "r²SCAN+rVV10": [-0.11, 1.12, 3.1, 4.9, 6.1], "optB88-vdW": [0.12, 1.28, 1.3, 3.4, 4.9], "RPBE": [0.12, 1.29, 1.2, 3.3, 4.8], "bonds_at_the_saddle": "C–H 1.61 Å", "log10_prefactor": 14.7}, {"step": "CH2C(O)CC(C)O* → CHC(O)CC(C)O* + H*", "times": "2", "rev-vdW-DF2": [-0.58, 0.39, 10.1, 10.7, 11.0], "r²SCAN+rVV10": [-0.66, 0.4, 10.0, 10.6, 11.0], "optB88-vdW": [-0.6, 0.44, 9.6, 10.2, 10.7], "RPBE": [-0.62, 0.4, 10.0, 10.5, 10.9], "bonds_at_the_saddle": "C–H 1.54 Å", "log10_prefactor": 14.1}, {"step": "CHC(O)CC(C)O* → CC(O)CC(C)O* + H*", "times": "2", "rev-vdW-DF2": [0.08, 0.91, 5.1, 6.5, 7.5], "r²SCAN+rVV10": [0.01, 0.92, 5.0, 6.4, 7.5], "optB88-vdW": [0.08, 1.01, 4.1, 5.7, 6.8], "RPBE": [0.03, 0.98, 4.4, 6.0, 7.1], "bonds_at_the_saddle": "C–H 1.64 Å", "log10_prefactor": 14.6}, {"step": "CC(O)CC(C)O* → CC(C)O* + CCO*", "times": "2", "rev-vdW-DF2": [-0.15, 1.2, 1.5, 3.7, 5.2], "r²SCAN+rVV10": [-0.18, 1.2, 1.6, 3.7, 5.2], "optB88-vdW": [-0.11, 1.28, 0.7, 2.9, 4.5], "RPBE": [-0.25, 1.19, 1.7, 3.8, 5.3], "bonds_at_the_saddle": "C–C 2.17 Å", "log10_prefactor": 14.2}, {"step": "CC(C)O* → CCO* + C*", "times": "2", "rev-vdW-DF2": [-0.25, 1.03, 3.2, 5.0, 6.3], "r²SCAN+rVV10": [-0.33, 1.06, 2.8, 4.7, 6.1], "optB88-vdW": [-0.31, 1.03, 3.2, 5.0, 6.3], "RPBE": [-0.34, 0.98, 3.7, 5.5, 6.7], "bonds_at_the_saddle": "C–C 2.15 Å", "log10_prefactor": 14.1}, {"step": "CCO* → CO* + C*", "times": "4", "rev-vdW-DF2": [0.04, 0.85, 4.3, 5.8, 6.9], "r²SCAN+rVV10": [0.06, 0.98, 2.9, 4.7, 6.0], "optB88-vdW": [0.04, 0.85, 4.3, 5.8, 6.9], "RPBE": [0.0, 0.85, 4.3, 5.9, 6.9], "bonds_at_the_saddle": "C–C 1.98 Å", "log10_prefactor": 13.3}, {"step": "MoO* → Mo(s) + O*, as at a kink, with no saddle by assumption", "values": "as above"}, {"step": "C* + O* → CO*", "times": "2", "rev-vdW-DF2": [1.35, 1.9, -6.9, -3.4, -0.9], "r²SCAN+rVV10": [1.5, 2.06, -8.6, -4.8, -2.1], "optB88-vdW": [1.36, 1.9, -6.9, -3.4, -0.9], "RPBE": [1.21, 1.83, -6.2, -2.8, -0.4], "bonds_at_the_saddle": "C–O 1.81 Å", "log10_prefactor": 13.3}, {"step": "CO* → CO(g)", "times": "6", "rev-vdW-DF2": [2.23, 2.23, -7.3, -3.2, -0.4], "r²SCAN+rVV10": [2.42, 2.42, -9.3, -4.9, -1.8], "optB88-vdW": [2.12, 2.12, -6.1, -2.3, 0.4], "RPBE": [1.59, 1.59, -0.5, 2.4, 4.4], "log10_prefactor": 16.4}, {"step": "2 H* → H2*", "times": "7", "rev-vdW-DF2": [1.09, 1.13, 1.6, 3.8, 5.3], "r²SCAN+rVV10": [1.22, 1.23, 0.1, 2.6, 4.3], "optB88-vdW": [1.1, 1.15, 1.4, 3.6, 5.1], "RPBE": [1.1, 1.13, 1.5, 3.7, 5.2], "bonds_at_the_saddle": "H–H 1.11 Å", "log10_prefactor": 13.7}, {"step": "H2* → H2(g)", "times": "7", "rev-vdW-DF2": [0.44, 0.44, 10.3, 11.0, 11.5], "r²SCAN+rVV10": [0.57, 0.57, 8.9, 9.9, 10.5], "optB88-vdW": [0.41, 0.41, 10.6, 11.3, 11.8], "RPBE": [0.27, 0.27, 12.1, 12.5, 12.8], "log10_prefactor": 14.9}]}, "by_thermodynamics": {"about": "Each reactant's most favourable overall reaction by itself or with the film, whatever its rate, among the calculated solids and this network's gases, by rev-vdW-DF2's free energy at 300 °C.", "MoO2(acac)2": {"reaction": "22 Mo(s) + MoO2(acac)2(g) → 10 Mo2C(s) + 3 MoO2(s) + 7 H2(g)", "electronic energy, and free energy at 200, 300 and 400 °C with each gas at 1 bar, in eV": {"rev-vdW-DF2": [-9.83, -14.19, -14.71, -15.26], "r²SCAN+rVV10": [-9.15, -13.51, -14.02, -14.58], "optB88-vdW": [-9.86, -14.22, -14.74, -15.29], "RPBE": [-4.79, -9.15, -9.66, -10.22]}, "agreement": "The functionals agree on the sign at 300 °C, where they differ by up to 5.08 eV, or 38% of its mean size."}, "CH3OH": {"reaction": "5/2 Mo(s) + CH3OH(g) → Mo2C(s) + 1/2 MoO2(s) + 2 H2(g)", "electronic energy, and free energy at 200, 300 and 400 °C with each gas at 1 bar, in eV": {"rev-vdW-DF2": [-1.41, -2.13, -2.19, -2.26], "r²SCAN+rVV10": [-1.32, -2.03, -2.09, -2.16], "optB88-vdW": [-1.53, -2.25, -2.31, -2.38], "RPBE": [-0.63, -1.35, -1.41, -1.48]}, "agreement": "The functionals agree on the sign at 300 °C, where they differ by up to 0.90 eV, or 45% of its mean size."}}, "decomposition_in_the_gas": {"method": "Single points in Gaussian bases in our DFT code, on PBE0-D3(BJ) structures, for the single steps that a search with the learned potential OrbMol-v2 found likeliest. Saddles have transition-state theory's rates, and bonds that break without one a ceiling, from rejoining at every collision. The rates are for 10 Pa of the vapour in 100 Pa of N2, and are forward ones alone, so less is lost where the products rejoin. Surfaces, chains and routes of several steps aren't counted, and can be far faster. Against 5 measured rates of silanes' and aluminium alkyls' eliminations at high pressure, the rates were off by a mean factor of 18.1 in ωB97M-V, 19.8 in PBE0-D3(BJ) and 86.0 in r²SCAN-D4. As free-energy barriers, in ωB97M-V, 8 differences between them of over 0.2 eV (0.68 on average) were 29% off, and 100% had the right sign. So ωB97M-V missed our pass mark (tenfold, with differences under 50% off and 85% right in sign). No transition metal's rate was checked, nor the slowing at low pressure. These rates aren't in the simulation.", "MoO2(acac)2": {"fastest_at_400_°C": "MoO2(acac)2 → MoO2(CH3C(O)CHC(CH2)O) + Hacac", "log10 of the calculated channels' forward rate per second at 200, 300 and 400 °C": {"ωB97M-V": [-7.6, -4.1, -1.4], "PBE0-D3(BJ)": [-6.2, -2.9, -0.6], "r²SCAN-D4": [-5.9, -2.7, -0.4], "ωB97M(2)": [-8.1, -4.5, -2.0], "CCSD(T)": [-8.0, -4.4, -1.9]}}, "CH3OH": {"fastest_at_400_°C": "CH3OH → CH3 + OH", "log10 of a ceiling on the calculated channels' forward rate per second at 200, 300 and 400 °C": {"ωB97M-V": [-27.2, -20.1, -15.0], "PBE0-D3(BJ)": [-26.3, -19.3, -14.4], "r²SCAN-D4": [-24.5, -17.9, -13.2], "ωB97M(2)": [-27.5, -20.3, -15.2], "CCSD(T)": [-26.8, -19.7, -14.8]}}}}, "simulated_growth": {"about": "Simulated every 25 °C. Growth is the metal's atoms a nm² in the last cycle, and counts from 0.15. It's unlimited, as in chemical vapour deposition, if it's over 30 or if a dose of the precursor by itself still deposits over a quarter as much after 200 to 1,900 s of it, on the shared steps, which lack any traps or routes that this cycle's add. That deposit may then still be changing, by tenfold or more. What one reactant deposits otherwise is named at about that share, and etching is a net loss of the metal. Such rates assume an endless supply of gas. Self-limited growth needn't be saturated, since the cycle may clear the residues that stop a reactant by itself. A window is where growth is self-limited, the metal's share of the deposit is within 9 at.% of the film's, the precursor doesn't go on depositing with its residues, and no foreign solid is named. One is named only if it's favoured at the end of every dose (in unlimited growth, of the precursor's), among the elements and the incomplete set of compounds, nearly all binary, that were calculated. The face also has to hold over one atom a nm² of each of its foreign elements, even if only in whole ligands, so a solid may be favoured within a window too. Of several, the one that gains most for each of its atoms is named, though another may be more stable. All four functionals put every checked deposition from a halide, a carbonyl or RuO4 too far uphill, by about half of its enthalpy's mean size, so a lack of growth, or etching, may be false even where they agree.", "doubt": "In the model all sites are alike, and each fragment and top has the best place that was found, so on this face every site can act as the step's edge, and the terraces have no paths of their own. As the precursor lands, a ligand already lets go of much of its hold on the metal, so its binding includes that, and its first barriers aren't those of the whole molecule. Whether a search finds such a form is partly chance, and can make similar precursors' binding differ by over 2 eV. The precursor's carbon has no sink in the model's main runs, so any that stays shuts the face, and limits the growth by assumption. A lack of deposition by the precursor alone, or a window's upper end, is therefore no sign that it's stable. In the other limit, if its carbon can also become graphite with no barrier, which may be too easy, the precursor alone first goes on depositing at 500 °C in rev-vdW-DF2. Only bare C atoms and chains become graphite, so any other fragments can jam the face, and delay that by over 100 K. Near or below the simulated amounts of C*, DFT's layers rebuild the face or react, so their saturation is unsure, and a real face may go on reacting.", "rev-vdW-DF2": {"outcomes": {"50 to 650 °C": "no growth of Mo, with solid C favoured"}, "°C": [100, 150, 200, 250, 300, 350, 400], "Mo in a cycle": [0, 0, 0, 0, 0, 0, 0], "Mo from the precursor alone, with no sink for its carbon": [0, 0, 0, 0, 0.022, 0, 0], "Mo from the precursor alone, if its residues can form solids, and its carbon graphite, with no barrier": [0, 0, 0, 0, 0, 0, 0], "C left in broken ligands by its first dose": [9.3, 8.4, 9.2], "at_400_°C_where_the_cycles_give_no_growth": {"left_on_each_nm2": {"C2*": 5.1, "C*": 2.3}, "most_limiting_step": "The face is still slowly filling with C, of which the doses remove less than they bring."}}, "r²SCAN+rVV10": {"outcomes": {"50 to 650 °C": "no growth of Mo, with solid C favoured"}, "°C": [100, 150, 200, 250, 300, 350, 400], "Mo in a cycle": [0, 0, 0, 0, 0, 0, 0], "Mo from the precursor alone, with no sink for its carbon": [0, 0, 0, 0, 0, 0.015, 0], "Mo from the precursor alone, if its residues can form solids, and its carbon graphite, with no barrier": [0, 0.0065, 0.0052, 0, 0, 0, 0], "C left in broken ligands by its first dose": [10, 8.7], "at_400_°C_where_the_cycles_give_no_growth": {"left_on_each_nm2": {"C2*": 6.0, "C*": 0.81, "O*": 0.14, "H*": 0.066}, "most_limiting_step": "The face is still slowly filling with C, of which the doses remove less than they bring."}}, "optB88-vdW": {"outcomes": {"50 to 650 °C": "no growth of Mo, with solid C favoured"}, "°C": [100, 150, 200, 250, 300, 350, 400], "Mo in a cycle": [0, 0, 0, 0, 0, 0, 0], "Mo from the precursor alone, with no sink for its carbon": [0, 0, 0, 0, 0.019, 0, 0], "Mo from the precursor alone, if its residues can form solids, and its carbon graphite, with no barrier": [0, 0, 0, 0, 0, 0, 0], "C left in broken ligands by its first dose": [8.2, 8.5], "at_400_°C_where_the_cycles_give_no_growth": {"left_on_each_nm2": {"C2*": 5.5, "C*": 1.8}, "most_limiting_step": "The face is still slowly filling with C, of which the doses remove less than they bring."}}, "RPBE": {"outcomes": {"50 to 125 °C": "no growth of Mo, with solid Mo2C favoured", "150 to 250 °C": "no growth of Mo, with solid C favoured", "275 to 650 °C": "no growth of Mo, with solid Mo2C favoured"}, "°C": [100, 150, 200, 250, 300, 350, 400], "Mo in a cycle": [0, 0, 0, 0, 0, 0.014, 0], "Mo from the precursor alone, with no sink for its carbon": [0, 0, 0, 0, 0, 0.016, 0], "Mo from the precursor alone, if its residues can form solids, and its carbon graphite, with no barrier": [0, 0, -0.0098, 0, 0, 0, 0.12], "still_changing_in_the_last_cycle": "350 °C", "C left in broken ligands by its first dose": [8.9, 10, 9.9, 9.8, 7.7, 6.8, 6.1], "at_400_°C_where_the_cycles_give_no_growth": {"left_on_each_nm2": {"C*": 4.6, "C2*": 2.7}, "most_limiting_step": "The face is still slowly filling with C, of which the doses remove less than they bring."}}, "rev-vdW-DF2, if every adsorbate crowds every other": {"50 to 650 °C": "no growth of Mo, with solid C favoured"}}, "one_simulated_cycle": {"about": "Cycle 100 of rev-vdW-DF2's simulation at 400 °C, on each nm². Only the largest amounts are given.", "doses": [{"dose": "MoO2(acac)2", "gases_given_off_less_taken_up": {}, "left_after_its_purge": {"C2*": 5.1, "C*": 2.3}}, {"dose": "CH3OH", "gases_given_off_less_taken_up": {"H2(g)": 33, "CH3OH(g)": -18, "CO(g)": 15, "HCHO(g)": 3.2}, "left_after_its_purge": {"C2*": 5.1, "C*": 2.3}}]}, "simulated_window_up_to_400_°C": {"rev-vdW-DF2": "none", "r²SCAN+rVV10": "none", "optB88-vdW": "none", "RPBE": "none", "agreement": "No functional has one.", "rev-vdW-DF2, if every adsorbate crowds every other": "none"}}